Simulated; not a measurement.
{"formula": "P3BrCl14", "space_group": "I4/m", "property": "band gap under pressure", "method": {"name": "r²SCAN+rVV10, from cells of slightly less and more volume with the shape and atoms relaxed, at 0 K", "program": "dft", "known_error": "In our tests of r²SCAN on nine mostly stiff crystals without moments, the gap's dE/d ln V was on average 1.0 eV from the measured one and its dE/dP 7 meV per GPa, though a soft crystal's error per GPa can be many times that."}, "notes": ["Its molecules, chains or layers are only weakly bound to one another, so the modulus, and any slope per GPa, is rough.", "The remaining notes are on the crystal's structure and ground state.", "In a crystal of molecules, the gap in r²SCAN+rVV10 was typically 35 to 45% narrower than by G₀W₀ in our tests."], "caution": "Some of these results are doubtful; see the notes after them.", "values": {"gap_slope_with_pressure_meV_per_GPa": 113, "gap_slope_with_log_volume_eV": -1.71, "least_direct_gap_slope_with_log_volume_eV": null, "hydrostatic_bulk_modulus_GPa": 15.2}, "structure": {"cell": {"a": 8.669, "c": 12.055}, "sites": [["P", "2a", 0, 0, 0], ["P", "4d", 0, 0.5, 0.25], ["Br", "2b", 0, 0, 0.5], ["Cl", "4e", 0, 0, 0.1776], ["Cl", "8h", 0.1083, 0.2248, 0], ["Cl", "16i", 0.0503, 0.3221, 0.3434]], "relaxed_in": "r²SCAN+rVV10", "starting_structure": "a calculated one from the Materials Project"}, "ground_state": {"method": "r²SCAN+rVV10", "program": "dft", "energy_above_hull_meV_per_atom": 0, "band_gap_eV": 2.14, "magnetic_order": "none"}, "notes_on_the_results": {"notes": ["With 2% less and more volume (steps of 0.02 in ln V), and the shape and atoms relaxed, the pressure changes by +0.32 and −0.28 GPa, which is a bulk modulus of 15.2 GPa. Each 1% of volume changes a by 0.45% and c by 0.11%.", "The r²SCAN+rVV10 gap changes by +32 meV when squeezed and by −36 meV when stretched, so dE/d ln V is −1.71 eV and dE/dP is 112.8 meV per GPa.", "The least direct gap changes by +25 meV when squeezed and by −41 meV when stretched. Those make no single slope. The squeezed side alone gives a dE/d ln V of −1.26 eV and the stretched side −2.06, and neither counts as a result.", "Its elastic constants didn't settle whether the structure is mechanically stable, and these results are for it with its symmetry kept.", "The remaining notes are on the crystal's structure and ground state.", "The crystal's relaxation began in space group I4 with 18 atoms in the primitive cell, and ended within 0.03 Å of the higher symmetry of space group I4/m."]}, "run_times": {"this_property": ["r²SCAN+rVV10 relaxation in a fixed cell, 7 runs (18 atoms, 108 k-points): from 10 s (1 step) to 26 s (2 steps) on 16 vCPUs (Intel Xeon), summing to 2.0 min.", "r²SCAN+rVV10 single point with band energies, 3 runs (18 atoms, 3×3×3 k-mesh): from 9 s to 11 s (both of those: bands at 14 k-points) on 16 vCPUs (Intel Xeon), summing to 30 s.", "Together these used 41 vCPU-minutes."]}}